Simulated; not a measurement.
{"formula": "Zn2TeSe", "space_group": "R3m", "property": "point defect", "of": {"defect": "Li on Zn's site", "site": ["Zn", "3a", 0, 0, 0.4894]}, "method": {"name": "r²SCAN+rVV10 supercell at one k-point, searched from several starting structures in PBEsol, corrected for its size, and set against HSE06's band edges", "program": "VASP 6.6.1, with our DFT code for the band edges and the permittivity, and pydefect 0.10.1 for the correction", "known_error": "Twenty-four acceptors' levels were 0.26 eV from measured ones on average, and mostly too deep; formation energies were 0.5 eV off for Schottky and Frenkel pairs, nearly all in halides, and a like calculation of neutral oxygen vacancies was 0.8 eV off."}, "notes": ["Only the nearest neighbours are listed, so longer bonds may be left out.", "The remaining notes are on the crystal's structure and ground state.", "Without spin–orbit coupling, a narrow gap in r²SCAN+rVV10 of a compound of Sb, Te, Hg or Tl can be too wide as well as too narrow.", "With spin–orbit coupling a gap in r²SCAN+rVV10 is usually too narrow, so it needn't be nearer the real one than the gap without."], "caution": "Some of these results are doubtful; see the notes after them.", "structure": {"cell": {"a": 4.151, "c": 20.311}, "sites": [["Zn", "3a", 0, 0, 0], ["Zn", "3a", 0, 0, 0.4894], ["Te", "3a", 0, 0, 0.6189], ["Se", "3a", 0, 0, 0.1201]], "relaxed_in": "r²SCAN+rVV10", "starting_structure": "a calculated one from the Materials Project"}, "values": {"host_band_gap_eV": 1.55, "stable_charges": [0, -1], "transition_levels": [{"charges": "0/-1", "above_valence_band_eV": 0.06, "below_conduction_band_eV": 1.48, "kind": "shallow acceptor"}], "formation_energy_with_fermi_level_at_valence_band_top_eV": {"0": 0.56, "-1": 0.63}, "formation_energy_with_fermi_level_in_mid_gap_eV": -0.15, "growth_for_these_energies": {"favours_the_defect": "most", "chemical_potentials_from_elements_at_0_K_eV": {"Li": -1.84, "Zn": -1.07}, "in_equilibrium_with": ["the phases into which the crystal would decompose, in its place", "elemental Te", "solid ZnSe from the Materials Project", "solid ZnTe from the Materials Project", "solid Li₂Se from the Materials Project"]}}, "ground_state": {"method": "r²SCAN+rVV10", "program": "our DFT code", "energy_above_hull_meV_per_atom": 31, "magnetic_order": "none"}, "notes_on_the_results": {"notes": ["Charges from +1 to −1 were calculated, in a supercell of 48 atoms whose images lie 11.0 Å apart. There, at one mean-value k-point, away from Γ, VASP relaxed nine defect structures with PBEsol, and then, with r²SCAN+rVV10, the best at each charge that the defect held. A relaxation stops, often at its first step in the second functional, once it is predicted to gain under 4 meV more in the first or 8 meV in the second, and that gain is counted. One that runs out of steps may have up to 50 meV left. The size correction (after Kumagai and Oba) uses a static permittivity of 10.0 to 10.2 by axis. Of two sites it is on the one that is lowest at a charge of −1, by 0.45 eV in PBEsol. Its other charges were started only there, and on another site its levels may differ.", "Aligned by the mean electrostatic potential, HSE06's valence-band top lies 0.26 eV below r²SCAN+rVV10's, and its conduction-band bottom 0.26 eV above r²SCAN+rVV10's, whose gap is 1.02 eV with the supercell's settings. These values leave out spin–orbit coupling, which narrows the ground state's gap by 0.26 eV. Unless it is said below, a deep level stays put while those edges move, so its depth changes by that edge's shift.", "The level (0/−1) is shallow: no deeper state of its hole was found by a search that began in PBEsol, and a hydrogen-like model with a calculated band mass of 0.47 free-electron masses binds it by roughly 0.062 eV.", "At a charge of −1, it has 3 Se at 2.55 Å and 1 Te at 2.71 Å, where Zn had 3 Se at 2.51 Å and 1 Te at 2.63 Å.", "These energies put the crystal 31 meV per atom above its competing phases of other formulas, so it is taken as level with them, which narrows the chemical potentials' range or fixes them.", "With the Fermi level less than 0.92 eV below the conduction-band bottom its energy is below zero, so it would form until it had pushed the Fermi level back.", "The remaining notes are on the crystal's structure and ground state.", "Another structure of this formula, one from Alexandria in space group I-42d, lies 17 meV per atom below the crystal."]}, "run_times": {"this_property": ["Our DFT code, r²SCAN single point, 2 runs (4 atoms): 4 s (108 k-points) and 7 s (392 k-points) on 4 vCPUs.", "Our DFT code, r²SCAN single point with band energies, 3 runs (4 atoms): from 5 s (108 k-points, bands at 68 k-points) to 9 s (108 k-points, bands at 3 k-points) on 4 vCPUs, summing to 19 s.", "Our DFT code, HSE06 single point (4 atoms, 196 k-points): 26 s on 16 vCPUs (Intel Xeon).", "Our DFT code, r²SCAN DFPT Γ-point phonons, permittivity and Born charges with their ground state (4 atoms, 256 k-points, 864-point k-mesh for the density and further k-points of its own for the field's response): 2.5 min on 4 vCPUs (Intel Xeon Platinum 8488C).", "pydefect, finite-size charge corrections, 8 runs: 2 to 3 s each on 4 vCPUs (AMD EPYC), summing to 17 s.", "Its runs, timed or not, include those on the perfect crystal, and any on an element, but not those behind its hull of competing phases."]}}